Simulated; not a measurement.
{"formula": "Cd8Te7Se", "space_group": "F-43m", "property": "point defect", "of": {"defect": "Se on Cd's site", "site": ["Cd", "16e", 0.1254, 0.1254, 0.1254]}, "method": {"name": "r²SCAN+rVV10 supercell at one k-point, searched from several starting structures in PBEsol, corrected for its size, and set against HSE06's band edges, with the energies of the states that are stable or nearly so from a larger supercell of 128 atoms", "program": "VASP 6.6.1, with our DFT code for the band edges and the permittivity, and pydefect 0.10.1 for the correction", "known_error": "This sort of defect wasn't checked systematically, but donors' levels deeper than 0.1 eV were 0.4 eV from measured ones on average, and anion vacancies' 0.6 eV; formation energies were 0.5 eV off for Schottky and Frenkel pairs, nearly all in halides, and a like calculation of neutral oxygen vacancies was 0.8 eV off; those tests had no larger supercell."}, "notes": ["The remaining notes are on the crystal's structure and ground state.", "Without spin–orbit coupling, a narrow gap in r²SCAN+rVV10 of a compound of Sb, Te, Hg or Tl can be too wide as well as too narrow.", "With spin–orbit coupling a gap in r²SCAN+rVV10 is usually too narrow, so it needn't be nearer the real one than the gap without."], "caution": "Some of these results are doubtful; see the notes after them.", "structure": {"cell": {"a": 12.931}, "sites": [["Cd", "16e", 0.1254, 0.1254, 0.1254], ["Cd", "16e", 0.6201, 0.6201, 0.6201], ["Te", "4a", 0, 0, 0], ["Te", "24g", 0.5011, 0.25, 0.25], ["Se", "4b", 0.5, 0.5, 0.5]], "relaxed_in": "r²SCAN+rVV10", "starting_structure": "an ordered model of a disordered alloy, made by putting other elements into a structure from the Materials Project or the Crystallography Open Database and relaxing it with the learned potential PET-OMat"}, "values": {"host_band_gap_eV": 1.4, "stable_charges": [2, 1, 0], "further_charges_may_be_stable": true, "transition_levels": [{"charges": "+2/+1", "above_valence_band_eV": 0.09, "below_conduction_band_eV": 1.3}, {"charges": "+1/0", "above_valence_band_eV": 0.3, "below_conduction_band_eV": 1.1}], "formation_energy_with_fermi_level_at_valence_band_top_eV": {"+2": 1.44, "+1": 1.53, "0": 1.83}, "formation_energy_with_fermi_level_in_mid_gap_eV": 1.83, "growth_for_these_energies": {"favours_the_defect": "most", "chemical_potentials_from_elements_at_0_K_eV": {"Se": -0.42, "Cd": -1.03}, "in_equilibrium_with": ["the phases into which the crystal would decompose, in its place", "elemental Te", "solid CdSe from the Materials Project"]}, "opposite_growth": {"chemical_potentials_from_elements_at_0_K_eV": {"Se": -1.45, "Cd": 0.0}, "in_equilibrium_with": ["the phases into which the crystal would decompose, in its place", "elemental Cd", "solid CdTe from the Materials Project"], "adds_to_formation_energy_eV": 2.07}, "unpaired_electrons": {"+2": 0, "+1": 1, "0": 0}, "capture_of_a_carrier": {"charge_before": 1, "captures": "electron", "zero_phonon_line_eV": 1.1, "relaxation_energy_eV": 0.46, "mean_phonon_energy_meV": 16, "huang_rhys_factor": 29.2, "classical_barrier_to_nonradiative_capture_eV": 0.22, "emission_peak_if_radiative_eV": 0.63, "emission_width_at_300_K_eV": 0.37}}, "ground_state": {"method": "r²SCAN+rVV10", "program": "our DFT code", "energy_above_hull_meV_per_atom": 7, "magnetic_order": "none"}, "notes_on_the_results": {"notes": ["Charges from +4 to 0 were calculated, in a supercell of 64 atoms whose images lie 12.9 Å apart. There, at one mean-value k-point, away from Γ, VASP relaxed 44 defect structures with PBEsol, and then, with r²SCAN+rVV10, the best at each charge that the defect held. A relaxation stops, often at its first step in the second functional, once it is predicted to gain under 4 meV more in the first or 8 meV in the second, and that gain is counted. One that runs out of steps may have up to 50 meV left. The size correction (after Kumagai and Oba) uses a static permittivity of 10.5. Each of two sites of Cd had its own search through the charges. The numbers here are for the site Cd1, on which the defect costs least in r²SCAN+rVV10, to within 0.05 eV, at a charge of 0.", "Aligned by the mean electrostatic potential, HSE06's valence-band top lies 0.22 eV below r²SCAN+rVV10's, and its conduction-band bottom 0.21 eV above r²SCAN+rVV10's, whose gap is 0.97 eV with the supercell's settings. These values leave out spin–orbit coupling, which narrows the ground state's gap by 0.25 eV. Unless it is said below, a deep level stays put while those edges move, so its depth changes by that edge's shift.", "With r²SCAN+rVV10, VASP also relaxed the states that are stable or nearly so in a larger supercell, of 128 atoms whose images lie 18.3 Å apart, and corrected them likewise. That changed their energies by +0.06 eV at +2, +0.10 eV at +1 and +0.08 eV at 0. The results include those changes, while the structures, the relaxation that follows a capture and any other state's energy are the first cell's. Counting from the valence-band top, the first cell alone gave (+2/+1) at 0.05 eV; (+1/0) at 0.31 eV.", "At a charge of +2, it has 4 Te at 2.71 to 2.84 Å, where Cd had 4 Te at 2.81 Å. At a charge of +1, with one unpaired electron and 83% of the atoms' spin on one Te and one Se, it has 4 Te at 2.77 to 3.25 Å, where Cd had 4 Te at 2.81 Å, and lies 0.6 Å off the site. At a charge of 0, it has 3 Te at 2.75 Å, where Cd had 4 Te at 2.81 Å (of which 1 Te is now 3.57 Å away), and lies 1.0 Å off the site.", "These energies put the crystal 7 meV per atom above its competing phases of other formulas, which is within the functional's error, so it is taken as level with them, which narrows the chemical potentials' range or fixes them.", "At a charge of +1 the defect can capture an electron from the conduction-band bottom, which frees 1.10 eV. The atoms then move, by 5.5 amu^½ Å in mass-weighted distance, and give 0.46 eV to phonons, so the emission peaks at 0.63 eV. Of that relaxation, 0.05 eV is the correction for the cell's size, mostly for the ions' polarisation beyond it. The motion and its forces are only those within the cell. By the forces that set off that motion, the phonons' mean energy is 16 meV, and so the Huang–Rhys factor is 29. That makes the band 0.20 eV wide at half its height in the cold, and 0.37 eV at 300 K. The two states' parabolas cross 0.22 eV up, which is the classical barrier to capture without light. Any error in HSE06's gap passes into these energies. Stiff modes rule the phonons' mean energy, so the Huang–Rhys factor is a lower bound. In our tests in GaN, this method's emission peaks were 0.15 to 0.9 eV too low.", "No run was made at a negative charge, since the search stops where PBEsol shows no level of the defect's own for more electrons, so such a state isn't ruled out. That near the valence-band top, and at so high a charge, (+2/+1) may not lie in the gap at all, given the error of the correction for the cell's size.", "The levels on the other site are only for information, and are from r²SCAN+rVV10's energies in the first supercell, counted from HSE06's valence-band top. On Cd2 it costs 0.05 eV less in mid-gap, and has (+1/0) at 0.11 eV; (0/−2) at 1.10 eV.", "The level (+2/+1) lies inside r²SCAN's own valence band, and would leave the gap if it moved with that edge to HSE06's. The charge +1 is stable by only 0.10 eV, which is within this method's error, so it may not be stable at all. Places off the site weren't searched at a charge of +4, and so small an ion may lie lower at one. Only the nearest neighbours are listed, so longer bonds may be left out. An element's sites are numbered in the order in which the structure lists them.", "The remaining notes are on the crystal's structure and ground state.", "The ground state's band edges weren't searched for again with spin–orbit coupling, so its gap with that may be too wide."]}, "run_times": {"this_property": ["Our DFT code, r²SCAN single point, 2 runs (16 atoms): 13 s (16 k-points) and 24 s (4×4×4 k-mesh) on 4 vCPUs (AMD EPYC).", "Our DFT code, r²SCAN single point with band energies, 3 runs (16 atoms): from 15 s (16 k-points, bands at 2 k-points) to 37 s (16 k-points, bands at 22 k-points) on 4 vCPUs (AMD EPYC), summing to 67 s.", "Our DFT code, HSE06 single point with band energies (16 atoms, 3×3×3 k-mesh, bands at 1 k-point): 1.8 min on 16 vCPUs (AMD EPYC).", "Our DFT code, r²SCAN DFPT Γ-point phonons, permittivity and Born charges with their ground state (16 atoms, 4×4×4 k-mesh, 6×6×6 k-mesh for the density and further k-points of its own for the field's response): 3.1 min on 16 vCPUs (AMD EPYC).", "pydefect, finite-size charge corrections, 42 runs: 2 to 4 s each on 4 vCPUs, summing to 2.0 min.", "Its runs, timed or not, include those on the perfect crystal, and any on an element, but not those behind its hull of competing phases."]}}